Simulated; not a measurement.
{"material": "amorphous Lu₀.₇Al₀.₃O₁.₅ on 4H-SiC", "family": "amorphous insulators on GaN and silicon carbide", "design": {"channel": "4H-SiC", "host": "Lu", "guest": "Al", "share": 0.3, "nitrogen": 0}, "what": "one periodic stack of amorphous Lu₀.₇Al₀.₃O₁.₅ and 4H-SiC(0001), with two interfaces", "formula": "Al12Lu28C120H24O72Si120", "method": "Quenched from the melt with the learned potential PET-MAD, and partly relaxed in r²SCAN with the channel's inner planes held. The barriers use this stack's line-up, HSE06 edges for the channel, and dielectric-dependent PBE0 edges for the vibrating glass. The channel is two mirrored halves, whose backs are capped with hydrogen and face each other across a gap.", "check_against_measurements": {"summary": "Barriers for holes were compared with 18 photoemission values from three groups, mostly of simple oxides on GaN. A change of insulator within one group's values was 0.63 eV off, against 1.03 eV for predicting no change, but among the metal oxides alone it was hardly better than predicting no change. Barriers for electrons failed the same check (1.6 eV off, no better than no change), and oxynitrides, the interface's own dipole and the other properties are unchecked.", "properties": {"barrier for holes": {"bar": "missed, with an error in a change of 0.63 eV, where 0.5 was allowed and predicting no change gives 1.03", "least_change_taken_as_resolved": "0.65 eV"}}, "failed": {"barrier for electrons": "an error in a change of 1.63 eV, against a bar of 0.50 and 1.60 for predicting no change"}}, "known_limit": "Against 12 measured cases on GaN and SiC, ten of this method's conduction edges were within about 0.8 eV, as often high as low. MgO's was about 3 eV too low, and that of an oxide of Al and Ti 1.5 eV too high. So a change in the barrier for electrons between insulators was no better than predicting none.", "caveats": ["By our own rule, a cell is partly crystallised if its cations' strongest Bragg peak is over half a perfect crystal's. Glassy ones have 0.15 to 0.4 of it, and some lie between.", "The hybrid's gaps of these glasses can miss those of real films by about 2 eV either way. Silica's is 9.9 eV against a measured 8.9 (Afanas'ev and Stesmans, 2000), and MgO's barriers on GaN are 2.3 eV for holes and 0.1 for electrons, against a measured 1.2 and 2.8 (Supardan and colleagues, 2019)."], "quench_ps": 13.8, "partly_crystallised": false, "strongest_bragg_peak_of_the_cations": 0.493, "barriers_ev": {"electrons": 0.158, "holes": 2.842}, "r2scan_gap_at_one_k_point_ev": 2.522, "largest_force_left_ev_angstrom": 0.302, "structure_from_learned_potential": {"lattice_angstrom": [[9.228, 5.328, 0.0], [-9.228, 5.328, 0.0], [0.0, 0.0, 44.133]], "sites_fractional": [["Si", 0.9985, 0.5053, 0.6227], ["Si", 0.168, 0.8389, 0.6208], ["Si", 0.9944, 0.9971, 0.6215], ["Si", 0.1636, 0.334, 0.6188], ["Si", 0.3331, 0.6665, 0.62], ["Si", 0.327, 0.1694, 0.619], ["Si", 0.4984, 0.4977, 0.6205], ["Si", 0.6604, 0.835, 0.6218], ["Si", 0.4961, 0.0025, 0.6209], ["Si", 0.6622, 0.3362, 0.6204], ["Si", 0.8371, 0.6725, 0.6236], ["Si", 0.833, 0.1678, 0.6207], ["C", 0.166, 0.6686, 0.6078], ["C", 0.3322, 0.0035, 0.6059], ["C", 0.1588, 0.1655, 0.6058], ["C", 0.3334, 0.5003, 0.606], ["C", 0.4963, 0.8352, 0.6065], ["C", 0.4976, 0.3342, 0.6057], ["C", 0.6662, 0.6681, 0.6086], ["C", 0.8291, 0.9992, 0.6069], ["C", 0.6654, 0.169, 0.6075], ["C", 0.832, 0.5032, 0.6078], ["C", 0.9999, 0.8347, 0.6068], ["C", 0.9982, 0.3378, 0.6069], ["Si", 0.1662, 0.6668, 0.5642], ["Si", 0.333, 0.0003, 0.5636], ["Si", 0.1647, 0.1658, 0.5635], ["Si", 0.3337, 0.5001, 0.5634], ["Si", 0.4994, 0.8338, 0.5638], ["Si", 0.4999, 0.3337, 0.5633], ["Si", 0.6671, 0.667, 0.5647], ["Si", 0.8326, 0.9996, 0.5641], ["Si", 0.6664, 0.167, 0.5641], ["Si", 0.8334, 0.501, 0.5645], ["Si", 0.9998, 0.8335, 0.5641], ["Si", 0.9994, 0.3344, 0.5639], ["C", 0.1667, 0.5, 0.5498], ["C", 0.3333, 0.8333, 0.5498], ["C", 0.1667, 1.0, 0.5498], ["C", 0.3333, 0.3333, 0.5498], ["C", 0.5, 0.6667, 0.5498], ["C", 0.5, 0.1667, 0.5498], ["C", 0.6667, 0.5, 0.5498], ["C", 0.8333, 0.8333, 0.5498], ["C", 0.6667, 1.0, 0.5498], ["C", 0.8333, 0.3333, 0.5498], ["C", 0.0, 0.6667, 0.5498], ["C", 0.0, 0.1667, 0.5498], ["Si", 0.1667, 0.5, 0.5068], ["Si", 0.3333, 0.8333, 0.5068], ["Si", 0.1667, 1.0, 0.5068], ["Si", 0.3333, 0.3333, 0.5068], ["Si", 0.5, 0.6667, 0.5068], ["Si", 0.5, 0.1667, 0.5068], ["Si", 0.6667, 0.5, 0.5068], ["Si", 0.8333, 0.8333, 0.5068], ["Si", 0.6667, 1.0, 0.5068], ["Si", 0.8333, 0.3333, 0.5068], ["Si", 0.0, 0.6667, 0.5068], ["Si", 0.0, 0.1667, 0.5068], ["C", 0.1667, 0.6667, 0.4926], ["C", 0.3333, 0.0, 0.4926], ["C", 0.1667, 0.1667, 0.4926], ["C", 0.3333, 0.5, 0.4926], ["C", 0.5, 0.8333, 0.4926], ["C", 0.5, 0.3333, 0.4926], ["C", 0.6667, 0.6667, 0.4926], ["C", 0.8333, 0.0, 0.4926], ["C", 0.6667, 0.1667, 0.4926], ["C", 0.8333, 0.5, 0.4926], ["C", 0.0, 0.8333, 0.4926], ["C", 0.0, 0.3333, 0.4926], ["Si", 0.1667, 0.6667, 0.4498], ["Si", 0.3333, 0.0, 0.4498], ["Si", 0.1667, 0.1667, 0.4498], ["Si", 0.3333, 0.5, 0.4498], ["Si", 0.5, 0.8333, 0.4498], ["Si", 0.5, 0.3333, 0.4498], ["Si", 0.6667, 0.6667, 0.4498], ["Si", 0.8333, 0.0, 0.4498], ["Si", 0.6667, 0.1667, 0.4498], ["Si", 0.8333, 0.5, 0.4498], ["Si", 0.0, 0.8333, 0.4498], ["Si", 0.0, 0.3333, 0.4498], ["C", 1.0, 0.5, 0.4357], ["C", 0.1667, 0.8333, 0.4357], ["C", 0.0, 0.0, 0.4357], ["C", 0.1667, 0.3333, 0.4357], ["C", 0.3333, 0.6667, 0.4357], ["C", 0.3333, 0.1667, 0.4357], ["C", 0.5, 0.5, 0.4357], ["C", 0.6667, 0.8333, 0.4357], ["C", 0.5, 1.0, 0.4357], ["C", 0.6667, 0.3333, 0.4357], ["C", 0.8333, 0.6667, 0.4357], ["C", 0.8333, 0.1667, 0.4357], ["Si", 1.0, 0.5, 0.3927], ["Si", 0.1667, 0.8333, 0.3927], ["Si", 0.0, 0.0, 0.3927], ["Si", 0.1667, 0.3333, 0.3927], ["Si", 0.3333, 0.6667, 0.3927], ["Si", 0.3333, 0.1667, 0.3927], ["Si", 0.5, 0.5, 0.3927], ["Si", 0.6667, 0.8333, 0.3927], ["Si", 0.5, 1.0, 0.3927], ["Si", 0.6667, 0.3333, 0.3927], ["Si", 0.8333, 0.6667, 0.3927], ["Si", 0.8333, 0.1667, 0.3927], ["C", 0.1667, 0.6667, 0.3785], ["C", 0.3333, 0.0, 0.3785], ["C", 0.1667, 0.1667, 0.3785], ["C", 0.3333, 0.5, 0.3785], ["C", 0.5, 0.8333, 0.3785], ["C", 0.5, 0.3333, 0.3785], ["C", 0.6667, 0.6667, 0.3785], ["C", 0.8333, 0.0, 0.3785], ["C", 0.6667, 0.1667, 0.3785], ["C", 0.8333, 0.5, 0.3785], ["C", 0.0, 0.8333, 0.3785], ["C", 0.0, 0.3333, 0.3785], ["H", 0.1667, 0.6667, 0.3542], ["H", 0.3333, 0.0, 0.3542], ["H", 0.1667, 0.1667, 0.3542], ["H", 0.3333, 0.5, 0.3542], ["H", 0.5, 0.8333, 0.3542], ["H", 0.5, 0.3333, 0.3542], ["H", 0.6667, 0.6667, 0.3542], ["H", 0.8333, 0.0, 0.3542], ["H", 0.6667, 0.1667, 0.3542], ["H", 0.8333, 0.5, 0.3542], ["H", 0.0, 0.8333, 0.3542], ["H", 0.0, 0.3333, 0.3542], ["Si", 0.0071, 0.5027, 0.0006], ["Si", 0.1661, 0.8331, 0.0001], ["Si", 0.002, 0.9991, 0.0009], ["Si", 0.1716, 0.3348, 0.0014], ["Si", 0.3324, 0.6651, 0.0022], ["Si", 0.3381, 0.1652, 0.9996], ["Si", 0.5019, 0.5028, 0.9995], ["Si", 0.6725, 0.8357, 0.0012], ["Si", 0.4999, 0.9941, 0.9975], ["Si", 0.6656, 0.3332, 0.9982], ["Si", 0.8372, 0.6708, 0.998], ["Si", 0.8394, 0.1669, 0.9988], ["C", 0.1683, 0.6683, 0.0154], ["C", 0.337, 0.9991, 0.0138], ["C", 0.1705, 0.1665, 0.0137], ["C", 0.336, 0.5005, 0.0153], ["C", 0.5025, 0.8324, 0.0139], ["C", 0.5019, 0.3348, 0.0137], ["C", 0.6695, 0.6671, 0.014], ["C", 0.8369, 0.0023, 0.0149], ["C", 0.668, 0.1651, 0.0117], ["C", 0.8355, 0.5007, 0.0121], ["C", 0.0006, 0.8331, 0.0148], ["C", 0.003, 0.3335, 0.0146], ["Si", 0.1666, 0.667, 0.0576], ["Si", 0.3344, 0.0, 0.0566], ["Si", 0.1675, 0.1664, 0.057], ["Si", 0.3339, 0.5, 0.0576], ["Si", 0.5005, 0.8337, 0.057], ["Si", 0.5005, 0.3336, 0.0567], ["Si", 0.6673, 0.6666, 0.0568], ["Si", 0.8339, 0.0006, 0.0573], ["Si", 0.6666, 0.1662, 0.0559], ["Si", 0.8335, 0.5003, 0.0561], ["Si", 0.9997, 0.8329, 0.0571], ["Si", 0.0001, 0.3331, 0.0572], ["C", 0.1667, 0.5, 0.0712], ["C", 0.3333, 0.8333, 0.0712], ["C", 0.1667, 1.0, 0.0712], ["C", 0.3333, 0.3333, 0.0712], ["C", 0.5, 0.6667, 0.0712], ["C", 0.5, 0.1667, 0.0712], ["C", 0.6667, 0.5, 0.0712], ["C", 0.8333, 0.8333, 0.0712], ["C", 0.6667, 1.0, 0.0712], ["C", 0.8333, 0.3333, 0.0712], ["C", 0.0, 0.6667, 0.0712], ["C", 0.0, 0.1667, 0.0712], ["Si", 0.1667, 0.5, 0.1141], ["Si", 0.3333, 0.8333, 0.1141], ["Si", 0.1667, 1.0, 0.1141], ["Si", 0.3333, 0.3333, 0.1141], ["Si", 0.5, 0.6667, 0.1141], ["Si", 0.5, 0.1667, 0.1141], ["Si", 0.6667, 0.5, 0.1141], ["Si", 0.8333, 0.8333, 0.1141], ["Si", 0.6667, 1.0, 0.1141], ["Si", 0.8333, 0.3333, 0.1141], ["Si", 0.0, 0.6667, 0.1141], ["Si", 0.0, 0.1667, 0.1141], ["C", 0.1667, 0.6667, 0.1284], ["C", 0.3333, 0.0, 0.1284], ["C", 0.1667, 0.1667, 0.1284], ["C", 0.3333, 0.5, 0.1284], ["C", 0.5, 0.8333, 0.1284], ["C", 0.5, 0.3333, 0.1284], ["C", 0.6667, 0.6667, 0.1284], ["C", 0.8333, 0.0, 0.1284], ["C", 0.6667, 0.1667, 0.1284], ["C", 0.8333, 0.5, 0.1284], ["C", 0.0, 0.8333, 0.1284], ["C", 0.0, 0.3333, 0.1284], ["Si", 0.1667, 0.6667, 0.1712], ["Si", 0.3333, 0.0, 0.1712], ["Si", 0.1667, 0.1667, 0.1712], ["Si", 0.3333, 0.5, 0.1712], ["Si", 0.5, 0.8333, 0.1712], ["Si", 0.5, 0.3333, 0.1712], ["Si", 0.6667, 0.6667, 0.1712], ["Si", 0.8333, 0.0, 0.1712], ["Si", 0.6667, 0.1667, 0.1712], ["Si", 0.8333, 0.5, 0.1712], ["Si", 0.0, 0.8333, 0.1712], ["Si", 0.0, 0.3333, 0.1712], ["C", 1.0, 0.5, 0.1853], ["C", 0.1667, 0.8333, 0.1853], ["C", 0.0, 0.0, 0.1853], ["C", 0.1667, 0.3333, 0.1853], ["C", 0.3333, 0.6667, 0.1853], ["C", 0.3333, 0.1667, 0.1853], ["C", 0.5, 0.5, 0.1853], ["C", 0.6667, 0.8333, 0.1853], ["C", 0.5, 1.0, 0.1853], ["C", 0.6667, 0.3333, 0.1853], ["C", 0.8333, 0.6667, 0.1853], ["C", 0.8333, 0.1667, 0.1853], ["Si", 1.0, 0.5, 0.2282], ["Si", 0.1667, 0.8333, 0.2282], ["Si", 0.0, 0.0, 0.2282], ["Si", 0.1667, 0.3333, 0.2282], ["Si", 0.3333, 0.6667, 0.2282], ["Si", 0.3333, 0.1667, 0.2282], ["Si", 0.5, 0.5, 0.2282], ["Si", 0.6667, 0.8333, 0.2282], ["Si", 0.5, 1.0, 0.2282], ["Si", 0.6667, 0.3333, 0.2282], ["Si", 0.8333, 0.6667, 0.2282], ["Si", 0.8333, 0.1667, 0.2282], ["C", 0.1667, 0.6667, 0.2425], ["C", 0.3333, 0.0, 0.2425], ["C", 0.1667, 0.1667, 0.2425], ["C", 0.3333, 0.5, 0.2425], ["C", 0.5, 0.8333, 0.2425], ["C", 0.5, 0.3333, 0.2425], ["C", 0.6667, 0.6667, 0.2425], ["C", 0.8333, 0.0, 0.2425], ["C", 0.6667, 0.1667, 0.2425], ["C", 0.8333, 0.5, 0.2425], ["C", 0.0, 0.8333, 0.2425], ["C", 0.0, 0.3333, 0.2425], ["H", 0.1667, 0.6667, 0.2667], ["H", 0.3333, 0.0, 0.2667], ["H", 0.1667, 0.1667, 0.2667], ["H", 0.3333, 0.5, 0.2667], ["H", 0.5, 0.8333, 0.2667], ["H", 0.5, 0.3333, 0.2667], ["H", 0.6667, 0.6667, 0.2667], ["H", 0.8333, 0.0, 0.2667], ["H", 0.6667, 0.1667, 0.2667], ["H", 0.8333, 0.5, 0.2667], ["H", 0.0, 0.8333, 0.2667], ["H", 0.0, 0.3333, 0.2667], ["O", 0.3203, 0.6513, 0.9651], ["O", 0.0858, 0.6483, 0.8131], ["Lu", 0.3157, 0.9681, 0.9343], ["Al", 0.3287, 0.4901, 0.6731], ["O", 0.9202, 0.9638, 0.9105], ["O", 0.5098, 0.2201, 0.8315], ["Lu", 0.3378, 0.1978, 0.867], ["Lu", 0.7609, 0.5694, 0.7445], ["Lu", 0.7699, 0.9286, 0.8779], ["Al", 0.5838, 0.412, 0.687], ["Al", 0.9206, 0.247, 0.8489], ["O", 0.9695, 0.5739, 0.7456], ["Lu", 0.2846, 0.8586, 0.753], ["O", 0.6538, 0.3429, 0.658], ["O", 0.1646, 0.9456, 0.7776], ["O", 0.6862, 0.845, 0.9638], ["O", 0.5536, 0.8423, 0.888], ["O", 0.767, 0.5918, 0.7985], ["O", 0.3281, 0.5643, 0.9109], ["O", 0.8978, 0.0768, 0.8321], ["O", 0.6088, 0.0182, 0.8337], ["Lu", 0.4654, 0.5985, 0.8695], ["O", 0.802, 0.2964, 0.8297], ["O", 0.0873, 0.4005, 0.8493], ["Al", 0.7296, 0.9961, 0.8094], ["Al", 0.3097, 0.0697, 0.8026], ["Al", 0.0783, 0.7797, 0.8361], ["O", 0.1794, 0.3447, 0.9638], ["O", 0.7024, 0.7098, 0.8537], ["O", 0.4588, 0.9991, 0.721], ["O", 0.577, 0.7832, 0.7211], ["O", 0.3169, 0.1783, 0.655], ["O", 0.4948, 0.5048, 0.9625], ["Lu", 0.0195, 0.1636, 0.6868], ["Lu", 0.775, 0.6062, 0.8879], ["Al", 0.0324, 0.0366, 0.8132], ["O", 0.4807, 0.4782, 0.6586], ["O", 0.3412, 0.65, 0.6576], ["O", 0.2552, 0.9389, 0.8376], ["Lu", 0.9176, 0.1621, 0.7517], ["Lu", 0.9078, 0.47, 0.7928], ["Al", 0.1921, 0.4969, 0.9432], ["O", 0.453, 0.1053, 0.8918], ["O", 0.6417, 0.8356, 0.6584], ["O", 0.5159, 0.4216, 0.8825], ["O", 0.3832, 0.2297, 0.7754], ["O", 0.8397, 0.0256, 0.7136], ["O", 0.8554, 0.6892, 0.6604], ["Lu", 0.1378, 0.5807, 0.883], ["Lu", 0.6602, 0.2338, 0.8706], ["O", 0.9667, 0.0206, 0.7767], ["O", 0.274, 0.7985, 0.9031], ["Lu", 0.5323, 0.4108, 0.8037], ["O", 0.1709, 0.9314, 0.7191], ["O", 0.7317, 0.1076, 0.7805], ["O", 0.7618, 0.4075, 0.9], ["O", 0.9812, 0.9892, 0.6585], ["Lu", 0.0554, 0.1718, 0.9302], ["Lu", 0.1396, 0.5202, 0.7356], ["O", 0.4856, 0.0008, 0.6581], ["Lu", 0.0379, 0.7267, 0.6939], ["O", 0.6754, 0.3265, 0.7809], ["O", 0.6874, 0.8212, 0.7992], ["O", 0.1728, 0.3456, 0.6564], ["Lu", 0.329, 0.3284, 0.7393], ["Lu", 0.5402, 0.1972, 0.7448], ["Al", 0.0582, 0.9647, 0.7467], ["O", 0.4869, 0.9665, 0.96], ["O", 0.9912, 0.675, 0.8693], ["O", 0.2992, 0.4765, 0.7119], ["Lu", 0.2268, 0.537, 0.8127], ["Lu", 0.333, 0.0429, 0.6852], ["O", 0.8459, 0.1774, 0.6577], ["O", 0.9898, 0.9947, 0.9639], ["O", 0.6598, 0.3346, 0.9606], ["O", 0.3182, 0.6758, 0.8512], ["Lu", 0.8483, 0.3425, 0.937], ["O", 0.7035, 0.3678, 0.7166], ["O", 0.3472, 0.1626, 0.9623], ["O", 0.4131, 0.5059, 0.8232], ["O", 0.2511, 0.2069, 0.9087], ["O", 0.0533, 0.3939, 0.9153], ["O", 0.1776, 0.8508, 0.658], ["O", 0.5296, 0.5115, 0.7612], ["O", 0.2102, 0.1499, 0.8246], ["Lu", 0.4994, 0.7628, 0.9338], ["O", 0.4485, 0.0347, 0.785], ["O", 0.6576, 0.5791, 0.7049], ["O", 0.8182, 0.1649, 0.8825], ["O", 0.981, 0.3223, 0.7146], ["Al", 0.8316, 0.8375, 0.9428], ["O", 0.0544, 0.3881, 0.7782], ["Lu", 0.4067, 0.8973, 0.864], ["Lu", 0.8329, 0.334, 0.6848], ["Al", 0.7793, 0.7403, 0.8174], ["O", 0.1191, 0.1512, 0.7305], ["O", 0.6926, 0.721, 0.9134], ["Lu", 0.4638, 0.8334, 0.69], ["O", 0.2331, 0.721, 0.711], ["O", 0.8574, 0.1748, 0.9615], ["O", 0.1609, 0.8332, 0.9639], ["O", 0.8404, 0.6919, 0.9611], ["O", 0.9638, 0.8569, 0.8269], ["O", 0.9044, 0.7954, 0.7308], ["O", 0.435, 0.2645, 0.7089], ["Al", 0.6203, 0.1633, 0.8056], ["Lu", 0.4745, 0.3458, 0.933], ["O", 0.3159, 0.6714, 0.7699], ["Lu", 0.527, 0.7055, 0.7635], ["Lu", 0.7659, 0.8111, 0.6941], ["O", 0.9925, 0.5155, 0.6604], ["O", 0.027, 0.5022, 0.9634]]}, "structure_after_r2scan": {"lattice_angstrom": [[9.228, 5.328, 0.0], [-9.228, 5.328, 0.0], [0.0, 0.0, 44.133]], "sites_fractional": [["Si", 0.0006, 0.5055, 0.6224], ["Si", 0.1696, 0.8385, 0.6209], ["Si", 0.9957, 0.9963, 0.6213], ["Si", 0.1654, 0.3343, 0.6188], ["Si", 0.3349, 0.6661, 0.6201], ["Si", 0.328, 0.1692, 0.6195], ["Si", 0.5012, 0.4977, 0.6204], ["Si", 0.6625, 0.8347, 0.6218], ["Si", 0.4981, 0.0021, 0.6209], ["Si", 0.6644, 0.3356, 0.6204], ["Si", 0.8393, 0.6723, 0.6236], ["Si", 0.8352, 0.1669, 0.6208], ["C", 0.1682, 0.6688, 0.6078], ["C", 0.3338, 0.0037, 0.6062], ["C", 0.1605, 0.1657, 0.6059], ["C", 0.3353, 0.5002, 0.6061], ["C", 0.498, 0.8348, 0.6067], ["C", 0.4991, 0.3335, 0.6059], ["C", 0.6682, 0.6681, 0.6087], ["C", 0.8306, 0.9988, 0.6069], ["C", 0.6674, 0.1686, 0.6076], ["C", 0.8335, 0.5029, 0.6077], ["C", 0.0017, 0.8344, 0.6068], ["C", 0.9997, 0.3376, 0.6069], ["Si", 0.1667, 0.6669, 0.5643], ["Si", 0.3333, 0.0004, 0.5638], ["Si", 0.1649, 0.1658, 0.5636], ["Si", 0.334, 0.5, 0.5635], ["Si", 0.4996, 0.8337, 0.5639], ["Si", 0.5, 0.3334, 0.5635], ["Si", 0.6675, 0.6669, 0.5647], ["Si", 0.8327, 0.9995, 0.5641], ["Si", 0.6667, 0.1669, 0.5642], ["Si", 0.8336, 0.5009, 0.5645], ["Si", 0.0001, 0.8334, 0.5642], ["Si", 0.9996, 0.3343, 0.564], ["C", 0.1667, 0.5, 0.5498], ["C", 0.3333, 0.8333, 0.5498], ["C", 0.1667, 1.0, 0.5498], ["C", 0.3333, 0.3333, 0.5498], ["C", 0.5, 0.6667, 0.5498], ["C", 0.5, 0.1667, 0.5498], ["C", 0.6667, 0.5, 0.5498], ["C", 0.8333, 0.8333, 0.5498], ["C", 0.6667, 1.0, 0.5498], ["C", 0.8333, 0.3333, 0.5498], ["C", 0.0, 0.6667, 0.5498], ["C", 0.0, 0.1667, 0.5498], ["Si", 0.1667, 0.5, 0.5068], ["Si", 0.3333, 0.8333, 0.5068], ["Si", 0.1667, 1.0, 0.5068], ["Si", 0.3333, 0.3333, 0.5068], ["Si", 0.5, 0.6667, 0.5068], ["Si", 0.5, 0.1667, 0.5068], ["Si", 0.6667, 0.5, 0.5068], ["Si", 0.8333, 0.8333, 0.5068], ["Si", 0.6667, 1.0, 0.5068], ["Si", 0.8333, 0.3333, 0.5068], ["Si", 0.0, 0.6667, 0.5068], ["Si", 0.0, 0.1667, 0.5068], ["C", 0.1667, 0.6667, 0.4926], ["C", 0.3333, 0.0, 0.4926], ["C", 0.1667, 0.1667, 0.4926], ["C", 0.3333, 0.5, 0.4926], ["C", 0.5, 0.8333, 0.4926], ["C", 0.5, 0.3333, 0.4926], ["C", 0.6667, 0.6667, 0.4926], ["C", 0.8333, 0.0, 0.4926], ["C", 0.6667, 0.1667, 0.4926], ["C", 0.8333, 0.5, 0.4926], ["C", 0.0, 0.8333, 0.4926], ["C", 0.0, 0.3333, 0.4926], ["Si", 0.1667, 0.6667, 0.4498], ["Si", 0.3333, 0.0, 0.4498], ["Si", 0.1667, 0.1667, 0.4498], ["Si", 0.3333, 0.5, 0.4498], ["Si", 0.5, 0.8333, 0.4498], ["Si", 0.5, 0.3333, 0.4498], ["Si", 0.6667, 0.6667, 0.4498], ["Si", 0.8333, 0.0, 0.4498], ["Si", 0.6667, 0.1667, 0.4498], ["Si", 0.8333, 0.5, 0.4498], ["Si", 0.0, 0.8333, 0.4498], ["Si", 0.0, 0.3333, 0.4498], ["C", 1.0, 0.5, 0.4357], ["C", 0.1667, 0.8333, 0.4357], ["C", 0.0, 0.0, 0.4357], ["C", 0.1667, 0.3333, 0.4357], ["C", 0.3333, 0.6667, 0.4357], ["C", 0.3333, 0.1667, 0.4357], ["C", 0.5, 0.5, 0.4357], ["C", 0.6667, 0.8333, 0.4357], ["C", 0.5, 1.0, 0.4357], ["C", 0.6667, 0.3333, 0.4357], ["C", 0.8333, 0.6667, 0.4357], ["C", 0.8333, 0.1667, 0.4357], ["Si", 1.0, 0.5, 0.3927], ["Si", 0.1667, 0.8333, 0.3927], ["Si", 0.0, 0.0, 0.3927], ["Si", 0.1667, 0.3333, 0.3927], ["Si", 0.3333, 0.6667, 0.3927], ["Si", 0.3333, 0.1667, 0.3927], ["Si", 0.5, 0.5, 0.3927], ["Si", 0.6667, 0.8333, 0.3927], ["Si", 0.5, 1.0, 0.3927], ["Si", 0.6667, 0.3333, 0.3927], ["Si", 0.8333, 0.6667, 0.3927], ["Si", 0.8333, 0.1667, 0.3927], ["C", 0.1667, 0.6667, 0.3785], ["C", 0.3333, 0.0, 0.3785], ["C", 0.1667, 0.1667, 0.3785], ["C", 0.3333, 0.5, 0.3785], ["C", 0.5, 0.8333, 0.3785], ["C", 0.5, 0.3333, 0.3785], ["C", 0.6667, 0.6667, 0.3785], ["C", 0.8333, 0.0, 0.3785], ["C", 0.6667, 0.1667, 0.3785], ["C", 0.8333, 0.5, 0.3785], ["C", 0.0, 0.8333, 0.3785], ["C", 0.0, 0.3333, 0.3785], ["H", 0.1667, 0.6667, 0.3542], ["H", 0.3333, 0.0, 0.3542], ["H", 0.1667, 0.1667, 0.3542], ["H", 0.3333, 0.5, 0.3542], ["H", 0.5, 0.8333, 0.3542], ["H", 0.5, 0.3333, 0.3542], ["H", 0.6667, 0.6667, 0.3542], ["H", 0.8333, 0.0, 0.3542], ["H", 0.6667, 0.1667, 0.3542], ["H", 0.8333, 0.5, 0.3542], ["H", 0.0, 0.8333, 0.3542], ["H", 0.0, 0.3333, 0.3542], ["Si", 0.0044, 0.4994, 0.0005], ["Si", 0.1646, 0.8328, 0.9993], ["Si", 0.9955, 0.9921, 0.0012], ["Si", 0.1675, 0.3291, 0.0012], ["Si", 0.3278, 0.6604, 0.0026], ["Si", 0.3382, 0.168, 0.9983], ["Si", 0.4982, 0.4996, 0.0009], ["Si", 0.6648, 0.8306, 0.0009], ["Si", 0.4957, 0.9946, 0.9978], ["Si", 0.6677, 0.3324, 0.999], ["Si", 0.834, 0.6653, 0.9996], ["Si", 0.8359, 0.1631, 0.9986], ["C", 0.1654, 0.6669, 0.0149], ["C", 0.334, 0.9997, 0.0134], ["C", 0.1666, 0.1618, 0.0132], ["C", 0.331, 0.496, 0.0156], ["C", 0.4977, 0.8302, 0.0136], ["C", 0.5022, 0.3333, 0.0139], ["C", 0.6671, 0.6657, 0.0145], ["C", 0.8313, 0.9975, 0.0145], ["C", 0.6662, 0.1629, 0.0118], ["C", 0.835, 0.4985, 0.0131], ["C", 0.9986, 0.8295, 0.0149], ["C", 0.0004, 0.3302, 0.0143], ["Si", 0.166, 0.6669, 0.0573], ["Si", 0.3337, 0.0002, 0.0563], ["Si", 0.1669, 0.1656, 0.0567], ["Si", 0.3326, 0.4989, 0.0577], ["Si", 0.4996, 0.8332, 0.0569], ["Si", 0.5005, 0.3329, 0.0567], ["Si", 0.667, 0.6666, 0.057], ["Si", 0.8328, 0.9998, 0.0571], ["Si", 0.6662, 0.1657, 0.056], ["Si", 0.8336, 0.4999, 0.0566], ["Si", 0.9998, 0.8324, 0.0572], ["Si", 0.9998, 0.3325, 0.057], ["C", 0.1667, 0.5, 0.0712], ["C", 0.3333, 0.8333, 0.0712], ["C", 0.1667, 1.0, 0.0712], ["C", 0.3333, 0.3333, 0.0712], ["C", 0.5, 0.6667, 0.0712], ["C", 0.5, 0.1667, 0.0712], ["C", 0.6667, 0.5, 0.0712], ["C", 0.8333, 0.8333, 0.0712], ["C", 0.6667, 1.0, 0.0712], ["C", 0.8333, 0.3333, 0.0712], ["C", 0.0, 0.6667, 0.0712], ["C", 0.0, 0.1667, 0.0712], ["Si", 0.1667, 0.5, 0.1141], ["Si", 0.3333, 0.8333, 0.1141], ["Si", 0.1667, 1.0, 0.1141], ["Si", 0.3333, 0.3333, 0.1141], ["Si", 0.5, 0.6667, 0.1141], ["Si", 0.5, 0.1667, 0.1141], ["Si", 0.6667, 0.5, 0.1141], ["Si", 0.8333, 0.8333, 0.1141], ["Si", 0.6667, 1.0, 0.1141], ["Si", 0.8333, 0.3333, 0.1141], ["Si", 0.0, 0.6667, 0.1141], ["Si", 0.0, 0.1667, 0.1141], ["C", 0.1667, 0.6667, 0.1284], ["C", 0.3333, 0.0, 0.1284], ["C", 0.1667, 0.1667, 0.1284], ["C", 0.3333, 0.5, 0.1284], ["C", 0.5, 0.8333, 0.1284], ["C", 0.5, 0.3333, 0.1284], ["C", 0.6667, 0.6667, 0.1284], ["C", 0.8333, 0.0, 0.1284], ["C", 0.6667, 0.1667, 0.1284], ["C", 0.8333, 0.5, 0.1284], ["C", 0.0, 0.8333, 0.1284], ["C", 0.0, 0.3333, 0.1284], ["Si", 0.1667, 0.6667, 0.1712], ["Si", 0.3333, 0.0, 0.1712], ["Si", 0.1667, 0.1667, 0.1712], ["Si", 0.3333, 0.5, 0.1712], ["Si", 0.5, 0.8333, 0.1712], ["Si", 0.5, 0.3333, 0.1712], ["Si", 0.6667, 0.6667, 0.1712], ["Si", 0.8333, 0.0, 0.1712], ["Si", 0.6667, 0.1667, 0.1712], ["Si", 0.8333, 0.5, 0.1712], ["Si", 0.0, 0.8333, 0.1712], ["Si", 0.0, 0.3333, 0.1712], ["C", 1.0, 0.5, 0.1853], ["C", 0.1667, 0.8333, 0.1853], ["C", 0.0, 0.0, 0.1853], ["C", 0.1667, 0.3333, 0.1853], ["C", 0.3333, 0.6667, 0.1853], ["C", 0.3333, 0.1667, 0.1853], ["C", 0.5, 0.5, 0.1853], ["C", 0.6667, 0.8333, 0.1853], ["C", 0.5, 1.0, 0.1853], ["C", 0.6667, 0.3333, 0.1853], ["C", 0.8333, 0.6667, 0.1853], ["C", 0.8333, 0.1667, 0.1853], ["Si", 1.0, 0.5, 0.2282], ["Si", 0.1667, 0.8333, 0.2282], ["Si", 0.0, 0.0, 0.2282], ["Si", 0.1667, 0.3333, 0.2282], ["Si", 0.3333, 0.6667, 0.2282], ["Si", 0.3333, 0.1667, 0.2282], ["Si", 0.5, 0.5, 0.2282], ["Si", 0.6667, 0.8333, 0.2282], ["Si", 0.5, 1.0, 0.2282], ["Si", 0.6667, 0.3333, 0.2282], ["Si", 0.8333, 0.6667, 0.2282], ["Si", 0.8333, 0.1667, 0.2282], ["C", 0.1667, 0.6667, 0.2425], ["C", 0.3333, 0.0, 0.2425], ["C", 0.1667, 0.1667, 0.2425], ["C", 0.3333, 0.5, 0.2425], ["C", 0.5, 0.8333, 0.2425], ["C", 0.5, 0.3333, 0.2425], ["C", 0.6667, 0.6667, 0.2425], ["C", 0.8333, 0.0, 0.2425], ["C", 0.6667, 0.1667, 0.2425], ["C", 0.8333, 0.5, 0.2425], ["C", 0.0, 0.8333, 0.2425], ["C", 0.0, 0.3333, 0.2425], ["H", 0.1667, 0.6667, 0.2667], ["H", 0.3333, 0.0, 0.2667], ["H", 0.1667, 0.1667, 0.2667], ["H", 0.3333, 0.5, 0.2667], ["H", 0.5, 0.8333, 0.2667], ["H", 0.5, 0.3333, 0.2667], ["H", 0.6667, 0.6667, 0.2667], ["H", 0.8333, 0.0, 0.2667], ["H", 0.6667, 0.1667, 0.2667], ["H", 0.8333, 0.5, 0.2667], ["H", 0.0, 0.8333, 0.2667], ["H", 0.0, 0.3333, 0.2667], ["O", 0.3118, 0.6413, 0.9655], ["O", 0.1064, 0.6518, 0.8115], ["Lu", 0.3068, 0.9894, 0.9328], ["Al", 0.333, 0.4889, 0.6727], ["O", 0.8843, 0.9059, 0.9104], ["O", 0.5277, 0.2226, 0.8309], ["Lu", 0.3321, 0.172, 0.8683], ["Lu", 0.7708, 0.5674, 0.7448], ["Lu", 0.7797, 0.9476, 0.876], ["Al", 0.5919, 0.4125, 0.6868], ["Al", 0.9337, 0.2533, 0.8493], ["O", 0.9814, 0.5723, 0.7453], ["Lu", 0.2965, 0.8566, 0.7532], ["O", 0.6593, 0.3417, 0.658], ["O", 0.1787, 0.946, 0.7777], ["O", 0.664, 0.8302, 0.9628], ["O", 0.5727, 0.8369, 0.8897], ["O", 0.7789, 0.5873, 0.8002], ["O", 0.3337, 0.5666, 0.912], ["O", 0.9167, 0.082, 0.8329], ["O", 0.6298, 0.015, 0.8339], ["Lu", 0.4883, 0.5931, 0.8743], ["O", 0.8157, 0.2987, 0.8295], ["O", 0.1015, 0.4046, 0.8492], ["Al", 0.7508, 0.9964, 0.809], ["Al", 0.3273, 0.072, 0.8022], ["Al", 0.1055, 0.7851, 0.8346], ["O", 0.1711, 0.3283, 0.963], ["O", 0.7308, 0.7141, 0.8569], ["O", 0.4676, 0.9974, 0.7209], ["O", 0.5862, 0.7822, 0.7213], ["O", 0.3158, 0.1762, 0.6556], ["O", 0.4888, 0.5019, 0.9646], ["Lu", 0.0302, 0.1625, 0.6865], ["Lu", 0.8447, 0.6627, 0.8913], ["Al", 0.0483, 0.0359, 0.8132], ["O", 0.4859, 0.4783, 0.6587], ["O", 0.3451, 0.6492, 0.6576], ["O", 0.2801, 0.9436, 0.837], ["Lu", 0.9325, 0.1638, 0.7515], ["Lu", 0.9257, 0.4706, 0.7923], ["Al", 0.196, 0.4853, 0.9432], ["O", 0.4764, 0.1049, 0.8905], ["O", 0.6464, 0.8339, 0.6587], ["O", 0.471, 0.3836, 0.8846], ["O", 0.3976, 0.2298, 0.775], ["O", 0.8513, 0.025, 0.7138], ["O", 0.859, 0.6876, 0.6606], ["Lu", 0.1641, 0.5843, 0.8839], ["Lu", 0.6721, 0.2583, 0.8702], ["O", 0.9768, 0.0187, 0.7772], ["O", 0.3076, 0.8113, 0.9057], ["Lu", 0.5432, 0.4103, 0.8042], ["O", 0.1782, 0.9263, 0.7193], ["O", 0.7476, 0.1059, 0.7805], ["O", 0.7666, 0.4354, 0.9006], ["O", 0.9826, 0.9866, 0.6584], ["Lu", 0.0555, 0.1371, 0.9324], ["Lu", 0.153, 0.5194, 0.7357], ["O", 0.4885, 0.999, 0.6582], ["Lu", 0.0448, 0.7217, 0.6939], ["O", 0.6929, 0.3264, 0.7801], ["O", 0.7053, 0.8186, 0.8012], ["O", 0.1752, 0.3465, 0.6564], ["Lu", 0.3416, 0.3292, 0.7393], ["Lu", 0.5532, 0.1968, 0.7444], ["Al", 0.0686, 0.962, 0.7469], ["O", 0.4801, 0.974, 0.9603], ["O", 0.0392, 0.6925, 0.8696], ["O", 0.3074, 0.4726, 0.7115], ["Lu", 0.2498, 0.5393, 0.8137], ["Lu", 0.3387, 0.0416, 0.685], ["O", 0.8507, 0.1749, 0.6578], ["O", 0.9719, 0.9736, 0.9642], ["O", 0.6776, 0.3403, 0.9613], ["O", 0.3403, 0.6783, 0.8521], ["Lu", 0.8557, 0.3364, 0.9355], ["O", 0.7145, 0.3693, 0.7163], ["O", 0.3527, 0.1779, 0.9611], ["O", 0.4368, 0.5132, 0.8244], ["O", 0.1942, 0.093, 0.9055], ["O", 0.0603, 0.3955, 0.9143], ["O", 0.1807, 0.8495, 0.6581], ["O", 0.5415, 0.5131, 0.7617], ["O", 0.2261, 0.1495, 0.8239], ["Lu", 0.4693, 0.7877, 0.9342], ["O", 0.4651, 0.0351, 0.785], ["O", 0.6663, 0.5778, 0.7054], ["O", 0.8273, 0.1758, 0.8832], ["O", 0.9916, 0.3223, 0.7143], ["Al", 0.7904, 0.7967, 0.9437], ["O", 0.0725, 0.3879, 0.7782], ["Lu", 0.4317, 0.9021, 0.8643], ["Lu", 0.8423, 0.334, 0.6844], ["Al", 0.7962, 0.737, 0.8194], ["O", 0.1312, 0.149, 0.7307], ["O", 0.6635, 0.6436, 0.9164], ["Lu", 0.4722, 0.8319, 0.69], ["O", 0.2434, 0.7188, 0.711], ["O", 0.8524, 0.1669, 0.961], ["O", 0.1616, 0.8386, 0.9628], ["O", 0.8291, 0.6734, 0.9623], ["O", 0.9835, 0.8563, 0.827], ["O", 0.912, 0.7939, 0.7314], ["O", 0.4458, 0.2645, 0.7089], ["Al", 0.6379, 0.1639, 0.8054], ["Lu", 0.557, 0.4141, 0.9326], ["O", 0.3329, 0.6716, 0.77], ["Lu", 0.5449, 0.7098, 0.7641], ["Lu", 0.7743, 0.8098, 0.6938], ["O", 0.9976, 0.5163, 0.6602], ["O", 0.0216, 0.4931, 0.9633]]}, "definitions": "The barrier for holes is the channel's valence edge less the insulator's, and that for electrons is the insulator's conduction edge less the channel's. By our own rule, the glass's valence edge passes over one filled level for every 20 anions, which in oxides usually puts it 0.2 to 0.7 eV under the highest, and with nitrogen can put it further. Its conduction edge passes over up to as many empty levels that are spread over fewer than ten atoms.", "run_times": ["r²SCAN and HSE06 on the channel's crystal (8 atoms): 8 s on 16 vCPUs (Intel Xeon).", "melt, quench and vibrations of the glass with PET-MAD, 6 runs (100 atoms): 756 to 827 s each on 4 vCPUs (Intel Xeon).", "r²SCAN relaxation of the glass in the DFT code, 6 runs (100 atoms): 204 to 992 s each on 16 vCPUs (AMD EPYC, Intel Xeon).", "levels of the glass in the DFT code, once with HSE06 and twice with dielectric-dependent PBE0, 6 runs (100 atoms): 397 to 577 s each on 16 vCPUs (AMD EPYC).", "melt and quench of the insulator on the channel with PET-MAD, 10 runs (280 atoms): 597 to 1,494 s each on 16 vCPUs (AMD EPYC, Intel Xeon).", "r²SCAN relaxation of the stack in the DFT code, 10 runs (376 atoms): 216 to 457 s each on 16 vCPUs (AMD EPYC, Intel Xeon)."]}